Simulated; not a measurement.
{"formula": "Tc2O3Cl4", "space_group": "C2/m", "property": "electric field gradients and quadrupole couplings", "method": {"name": "r²SCAN+rVV10", "program": "dft", "known_error": "In our tests on 74 crystals, none a known magnet or with a U, 83 quadrupole couplings lay typically 10% from the measured ones, but small ones can be far off, and in four salts with nearly degenerate d orbitals Fe's Mössbauer splittings were mostly 1.6 to 3 times too large."}, "notes": ["The gradients are for atoms at rest. Vzz is the tensor's principal value of largest size. A coupling is the size of eQVzz/h, for the isotope's tabulated quadrupole moment Q (Stone, IAEA, INDC(NDS)-0833, 2021). A site's number counts its element's sites in the structure's order.", "The gradients are those of the magnetic state, whose order, uneven filling of the orbitals or slight distortion can give a site a gradient or an asymmetry that the structure's symmetry forbids. Where it makes a site's atoms differ, the largest is given. An NQR line leaves out the hyperfine field of that order, which would split it.", "The remaining notes are on the crystal's structure and ground state.", "Without a U, r²SCAN+rVV10 can turn an insulating oxide or halide with moments into a metal.", "r²SCAN+rVV10 can give a metal moments that are too large, or that the real one lacks, and can choose the wrong order."], "caution": "Some of these results are doubtful; see the notes after them.", "structure": {"cell": {"a": 15.019, "b": 3.696, "c": 6.659, "beta": 99.85}, "sites": [["Tc", "4i", 0.0519, 0, 0.2683], ["O", "2a", 0, 0, 0], ["O", "4i", 0.4503, 0, 0.7195], ["Cl", "4i", 0.1008, 0, 0.6386], ["Cl", "4i", 0.1979, 0, 0.2213]], "relaxed_in": "r²SCAN+rVV10", "starting_structure": "a guess, made by putting other elements into another crystal's structure, and relaxing or resizing it with learned potentials"}, "values": {"sites": {"Tc": {"Vzz_1e21_V_per_m2": -12.1, "asymmetry": 0.51, "isotope": "99Tc", "quadrupole_coupling_size_MHz": 37.8, "highest_NQR_line_MHz": 6.17}, "O1": {"Vzz_1e21_V_per_m2": 4.97, "asymmetry": 0.68, "isotope": "17O", "quadrupole_coupling_size_MHz": 3.07, "highest_NQR_line_MHz": 0.857}, "O2": {"Vzz_1e21_V_per_m2": 2.0, "asymmetry": 0.75, "isotope": "17O", "quadrupole_coupling_size_MHz": 1.24, "highest_NQR_line_MHz": 0.342}, "Cl1": {"Vzz_1e21_V_per_m2": -14.1, "asymmetry": 0.39, "Vzz_axis": "along b", "isotope": "35Cl", "quadrupole_coupling_size_MHz": 27.8, "highest_NQR_line_MHz": 14.3}, "Cl2": {"Vzz_1e21_V_per_m2": 17.6, "asymmetry": 0.17, "Vzz_axis": "towards a neighbouring Tc", "isotope": "35Cl", "quadrupole_coupling_size_MHz": 34.8, "highest_NQR_line_MHz": 17.5}}}, "ground_state": {"method": "r²SCAN+rVV10", "program": "dft", "energy_above_hull_meV_per_atom": 0, "magnetic_order": "antiferromagnetic"}, "notes_on_the_results": {"notes": ["By Löwdin's projections, Cl1's p orbital along the axis of Vzz holds 1.93 electrons, and the two across it 1.71 each on average; Cl2's p orbital along the axis of Vzz holds 1.56 electrons, and the two across it 1.87 each on average. These counts move charge from anions to cations, so they compare only between sites with like neighbours, and to about 0.03 electron. In our tests such counts followed large changes of a gradient, but not always those of about 10%.", "At Tc, O1 and O2, a coarser mesh of k-points may change the gradient by up to a quarter, or by 0.04 × 10²¹ V/m² where it is small."]}, "run_times": {"this_property": ["r²SCAN+rVV10 single point with electric field gradients, 2 runs (9 atoms, spin-polarised): 3.6 min (1,152 k-points) and 5.9 min (2,304 k-points) on 16 vCPUs (Intel Xeon).", "r²SCAN+rVV10 single point (9 atoms, 560 k-points, spin-polarised): 2.1 min on 16 vCPUs (Intel Xeon).", "Together these used 3.1 vCPU-hours."]}}